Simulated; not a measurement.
{"material": "Nb(110) on TiN(001) (rock salt structure)", "family": "metal films on conducting carbides and nitrides", "design": {"metal": "Nb(110)", "substrate": "TiN(001)"}, "interface": "Nb(110) on TiN(001) (rock salt structure)", "metal_structure": "bcc", "model": "A clean film on a clean face, at 0 K. It is strained to a common cell with at least six of its atoms to a layer, and never to a smaller one or a multiple of that, even where the two lattices match, so it usually meets the face at many different sites. The work of adhesion is the work to part them, or twice the metal's surface energy if that is less. The contact angle follows from it by the Young–Dupré equation.", "method": "r²SCAN+rVV10 with PAW at 450 eV, in the DFT code. The learned potential PET-MAD searched for the face's reconstruction and the film's placing, and DFT relaxed the lowest that it found, with the ceramic's lower half held and the film's outer layers rigid. There is no dipole correction. Each material's crystal and surface energy, and an insulator's band edges, were calculated once beforehand, and aren't among this design's timed runs.", "check_against_measurements": {"summary": "The work of adhesion was compared with published wetting, mostly read at second hand (Samsonov 1980, Xiao 1996, Nicholas 1998, Frage 2002, and others). Nearly all is of liquid drops, whose works were divided by 0.78, the median ratio of the liquids' measured tensions to the calculated surface energies. Only six pairs on these crystals were scored, too few for a verdict. Changes between Ag, Cu, Co and Ni on TiN were 0.89 J/m² off, against 1.68 for predicting none. The one change of substrate was 2.7 J/m² off, against a single doubtful angle for Co on ZrN, so the least change is supported only for a change of metal. On TiN and TiC, Ag, Cu, Co and Sn came out 0.5 to 1.2 J/m² too high. Pairs that reacted in the laboratory or were disputed were left out, though some are allowed here, such as Co on TiC. The angle was not scored, and the height is unchecked. Those six are all on the rock salt structure. Two that were found later, Cu on Mo₂C and Ag on Ti₂SnC, were missed by 0.1 and 0.2 J/m². The second was calculated to wet fully, so its value is just twice silver's surface energy. The other structures are unchecked, as are films of Sb, Bi and compounds.", "properties": {"work of adhesion": {"bar": "missed, with an error in a change of 1.30 J/m² where at most 0.45 was allowed, on 4 independent changes where 8 were needed", "least_change_taken_as_resolved": "1.5 J/m²"}}}, "caution": "Some of these results are doubtful; see the notes after them.", "work_of_adhesion_J_per_m2": 2.83, "work_to_part_J_per_m2": 2.83, "work_to_part_before_sides_relax_J_per_m2": 4.87, "work_to_part_by_PET_MAD_J_per_m2": 2.09, "contact_angle_degrees": 82, "metal_surface_energy_J_per_m2": 2.48, "ceramic_surface_energy_mean_of_both_faces_J_per_m2": 1.86, "first_layer_above_highest_ceramic_atom_angstrom": 2.17, "first_layer_to_nearest_ceramic_atom": {"Nb–Ti": {"least_angstrom": 2.81, "mean_angstrom": 2.88}, "Nb–N": {"least_angstrom": 2.14, "mean_angstrom": 2.43}}, "area_angstrom2": 89.3, "film_principal_strains": [-0.0045, -0.027], "angle_as_laid_between_film_shortest_in_plane_bond_and_face_shortest_repeat_degrees": 26.6, "k_mesh": [3, 3, 1], "structure_relaxed_by_PET_MAD": {"cell_angstrom": [[-5.975, 5.975, 0.0], [-8.963, -5.975, 0.0], [0.0, 0.0, 27.059]], "elements": ["Ti", "Ti", "Ti", "Ti", "Ti", "Ti", "Ti", "Ti", "Ti", "Ti", "N", "N", "N", "N", "N", "N", "N", "N", "N", "N", "Ti", "Ti", "Ti", "Ti", "Ti", "Ti", "Ti", "Ti", "Ti", "Ti", "N", "N", "N", "N", "N", "N", "N", "N", "N", "N", "Ti", "Ti", "Ti", "Ti", "Ti", "Ti", "Ti", "Ti", "Ti", "Ti", "N", "N", "N", "N", "N", "N", "N", "N", "N", "N", "Ti", "Ti", "Ti", "Ti", "Ti", "Ti", "Ti", "Ti", "Ti", "Ti", "N", "N", "N", "N", "N", "N", "N", "N", "N", "N", "Nb", "Nb", "Nb", "Nb", "Nb", "Nb", "Nb", "Nb", "Nb", "Nb", "Nb", "Nb", "Nb", "Nb", "Nb", "Nb", "Nb", "Nb", "Nb", "Nb", "Nb", "Nb", "Nb", "Nb", "Nb", "Nb", "Nb", "Nb", "Nb", "Nb", "Nb", "Nb", "Nb", "Nb", "Nb", "Nb", "Nb", "Nb", "Nb", "Nb", "Nb", "Nb", "Nb", "Nb", "Nb", "Nb", "Nb", "Nb"], "positions_angstrom": [[-10.457, 1.493, 5.66], [-7.469, -1.494, 5.66], [-7.469, 1.493, 5.66], [-7.469, 4.481, 5.66], [-4.482, -1.494, 5.66], [-4.482, 1.493, 5.66], [-4.482, 4.481, 5.66], [-1.494, 1.493, 5.66], [-10.457, -1.494, 5.66], [-7.469, -4.482, 5.66], [-5.976, -2.988, 5.5], [-8.963, -0.0, 5.5], [-8.963, 2.987, 5.5], [-2.988, -0.0, 5.5], [-5.976, -0.0, 5.5], [-5.976, 2.987, 5.5], [-5.976, 5.975, 5.5], [-2.988, 2.987, 5.5], [-11.951, -0.0, 5.5], [-8.963, -2.988, 5.5], [-11.95, 0.0, 7.657], [-8.963, -2.988, 7.657], [-8.963, -0.0, 7.657], [-8.963, 2.988, 7.657], [-5.975, -2.988, 7.657], [-5.975, 0.0, 7.657], [-5.975, 2.988, 7.657], [-2.988, 0.0, 7.657], [-2.988, 2.988, 7.657], [0.0, 0.0, 7.657], [-10.457, 1.494, 7.657], [-7.469, -1.494, 7.657], [-7.469, 1.494, 7.657], [-7.469, 4.481, 7.657], [-4.482, -1.494, 7.657], [-4.482, 1.494, 7.657], [-4.482, 4.481, 7.657], [-1.494, 1.494, 7.657], [-10.457, -1.494, 7.657], [-7.469, -4.482, 7.657], [-10.467, 1.483, 9.797], [-7.477, -1.484, 9.78], [-7.491, 1.484, 9.768], [-7.465, 4.48, 9.739], [-4.491, -1.5, 9.752], [-4.489, 1.5, 9.74], [-4.462, 4.496, 9.767], [-1.487, 1.504, 9.752], [-10.449, -1.479, 9.797], [-7.464, -4.487, 9.78], [-5.98, -2.991, 9.799], [-8.97, -0.0, 9.859], [-8.968, 2.983, 9.783], [-2.987, 0.001, 9.748], [-5.98, 0.0, 9.78], [-5.974, 2.988, 9.76], [0.008, 0.001, 9.781], [-2.98, 2.994, 9.783], [-11.94, 0.001, 9.859], [-8.956, -2.983, 9.799], [-11.955, 0.001, 12.054], [-8.95, -2.992, 11.897], [-8.959, 0.006, 12.053], [-8.962, 3.01, 11.857], [-5.985, -2.976, 11.895], [-5.964, 0.008, 11.855], [-5.973, 2.991, 11.815], [-2.986, 0.004, 11.782], [-2.986, 2.971, 11.857], [-5.982, 5.974, 11.858], [-10.465, 1.532, 11.976], [-7.442, -1.477, 11.93], [-7.469, 1.508, 11.881], [-7.461, 4.491, 11.841], [-4.456, -1.467, 11.855], [-4.483, 1.488, 11.844], [-4.478, 4.47, 11.882], [-1.513, 1.472, 11.856], [-10.446, -1.528, 11.976], [-7.491, -4.493, 11.93], [-13.631, -1.801, 14.006], [-16.373, -1.449, 14.0], [-16.241, -4.17, 14.004], [-17.878, -5.901, 14.982], [-16.71, 1.288, 14.056], [-19.137, -1.283, 14.056], [-19.573, -3.938, 14.17], [-20.97, -6.043, 14.984], [-19.476, 1.45, 14.001], [-22.008, -1.618, 14.101], [-22.802, -4.341, 14.102], [-25.24, -2.03, 14.17], [-11.801, -2.58, 16.72], [-13.872, -0.503, 16.87], [-14.942, -2.976, 16.65], [-16.013, -5.452, 16.872], [-15.728, 1.538, 16.779], [-16.968, -0.92, 16.79], [-18.08, -3.376, 16.721], [-19.424, -5.966, 17.084], [-18.892, 0.941, 16.798], [-20.132, -1.518, 16.776], [-21.429, -3.891, 16.826], [-23.388, -2.068, 16.826], [-13.326, -2.727, 19.229], [-15.317, -0.735, 19.229], [-16.562, -3.225, 19.229], [-17.807, -5.714, 19.229], [-17.309, 1.257, 19.229], [-18.554, -1.233, 19.229], [-19.799, -3.723, 19.229], [-21.044, -6.212, 19.229], [-20.546, 0.759, 19.229], [-21.79, -1.731, 19.229], [-23.035, -4.22, 19.229], [-25.027, -2.229, 19.229], [-11.707, -2.478, 21.559], [-13.699, -0.486, 21.559], [-14.944, -2.976, 21.559], [-16.189, -5.465, 21.559], [-15.691, 1.506, 21.559], [-16.936, -0.984, 21.559], [-18.18, -3.474, 21.559], [-19.425, -5.963, 21.559], [-18.927, 1.008, 21.559], [-20.172, -1.482, 21.559], [-21.417, -3.972, 21.559], [-23.409, -1.98, 21.559]]}, "structure_relaxed_by_DFT": {"cell_angstrom": [[-5.975, 5.975, 0.0], [-8.963, -5.975, 0.0], [0.0, 0.0, 27.059]], "elements": ["Ti", "Ti", "Ti", "Ti", "Ti", "Ti", "Ti", "Ti", "Ti", "Ti", "N", "N", "N", "N", "N", "N", "N", "N", "N", "N", "Ti", "Ti", "Ti", "Ti", "Ti", "Ti", "Ti", "Ti", "Ti", "Ti", "N", "N", "N", "N", "N", "N", "N", "N", "N", "N", "Ti", "Ti", "Ti", "Ti", "Ti", "Ti", "Ti", "Ti", "Ti", "Ti", "N", "N", "N", "N", "N", "N", "N", "N", "N", "N", "Ti", "Ti", "Ti", "Ti", "Ti", "Ti", "Ti", "Ti", "Ti", "Ti", "N", "N", "N", "N", "N", "N", "N", "N", "N", "N", "Nb", "Nb", "Nb", "Nb", "Nb", "Nb", "Nb", "Nb", "Nb", "Nb", "Nb", "Nb", "Nb", "Nb", "Nb", "Nb", "Nb", "Nb", "Nb", "Nb", "Nb", "Nb", "Nb", "Nb", "Nb", "Nb", "Nb", "Nb", "Nb", "Nb", "Nb", "Nb", "Nb", "Nb", "Nb", "Nb", "Nb", "Nb", "Nb", "Nb", "Nb", "Nb", "Nb", "Nb", "Nb", "Nb", "Nb", "Nb"], "positions_angstrom": [[-10.457, 1.493, 5.66], [-7.469, -1.494, 5.66], [-7.469, 1.493, 5.66], [-7.469, 4.481, 5.66], [-4.482, -1.494, 5.66], [-4.482, 1.493, 5.66], [-4.482, 4.481, 5.66], [-1.494, 1.493, 5.66], [-10.457, -1.494, 5.66], [-7.469, -4.482, 5.66], [-5.976, -2.988, 5.5], [-8.963, -0.0, 5.5], [-8.963, 2.987, 5.5], [-2.988, -0.0, 5.5], [-5.976, -0.0, 5.5], [-5.976, 2.987, 5.5], [-5.976, 5.975, 5.5], [-2.988, 2.987, 5.5], [-11.951, -0.0, 5.5], [-8.963, -2.988, 5.5], [-11.95, 0.0, 7.657], [-8.963, -2.988, 7.657], [-8.963, 0.0, 7.657], [-8.963, 2.988, 7.657], [-5.975, -2.988, 7.657], [-5.975, 0.0, 7.657], [-5.975, 2.988, 7.657], [-2.988, 0.0, 7.657], [-2.988, 2.988, 7.657], [0.0, 0.0, 7.657], [-10.457, 1.494, 7.657], [-7.469, -1.494, 7.657], [-7.469, 1.494, 7.657], [-7.469, 4.481, 7.657], [-4.482, -1.494, 7.657], [-4.482, 1.494, 7.657], [-4.482, 4.481, 7.657], [-1.494, 1.494, 7.657], [-10.457, -1.494, 7.657], [-7.469, -4.482, 7.657], [-10.469, 1.482, 9.789], [-7.477, -1.489, 9.783], [-7.493, 1.477, 9.771], [-7.465, 4.479, 9.747], [-4.489, -1.5, 9.754], [-4.486, 1.497, 9.747], [-4.458, 4.499, 9.771], [-1.486, 1.501, 9.754], [-10.445, -1.481, 9.79], [-7.461, -4.486, 9.783], [-5.98, -2.989, 9.794], [-8.969, -0.002, 9.84], [-8.969, 2.984, 9.777], [-2.988, 0.0, 9.749], [-5.981, 0.0, 9.776], [-5.976, 2.988, 9.754], [0.005, 0.001, 9.776], [-2.982, 2.992, 9.777], [-11.945, 0.003, 9.84], [-8.959, -2.985, 9.794], [-11.951, -0.001, 12.026], [-8.949, -2.999, 11.884], [-8.963, 0.002, 12.026], [-8.965, 3.0, 11.84], [-5.99, -2.974, 11.884], [-5.971, 0.006, 11.837], [-5.976, 2.988, 11.801], [-2.988, 0.001, 11.781], [-2.986, 2.976, 11.84], [-5.98, 5.97, 11.836], [-10.471, 1.523, 11.948], [-7.443, -1.476, 11.914], [-7.47, 1.509, 11.858], [-7.466, 4.488, 11.829], [-4.456, -1.46, 11.852], [-4.486, 1.488, 11.829], [-4.481, 4.468, 11.858], [-1.52, 1.462, 11.852], [-10.444, -1.521, 11.948], [-7.496, -4.497, 11.914], [-13.599, -1.751, 13.982], [-16.366, -1.478, 13.969], [-16.279, -4.222, 13.983], [-17.899, -5.873, 15.022], [-16.699, 1.271, 14.032], [-19.154, -1.27, 14.032], [-19.545, -3.988, 14.104], [-20.945, -6.076, 15.023], [-19.487, 1.48, 13.968], [-22.038, -1.575, 14.079], [-22.776, -4.396, 14.079], [-25.274, -1.985, 14.103], [-11.852, -2.603, 16.666], [-13.886, -0.457, 16.829], [-14.943, -2.981, 16.607], [-16.002, -5.504, 16.831], [-15.75, 1.551, 16.734], [-16.956, -0.894, 16.714], [-18.031, -3.359, 16.663], [-19.423, -5.967, 17.074], [-18.906, 0.909, 16.718], [-20.109, -1.535, 16.734], [-21.428, -3.882, 16.756], [-23.394, -2.081, 16.758], [-13.324, -2.731, 19.146], [-15.316, -0.74, 19.146], [-16.561, -3.229, 19.146], [-17.806, -5.719, 19.146], [-17.308, 1.252, 19.146], [-18.553, -1.238, 19.146], [-19.798, -3.727, 19.146], [-21.043, -6.217, 19.146], [-20.545, 0.754, 19.146], [-21.79, -1.735, 19.146], [-23.034, -4.225, 19.146], [-25.026, -2.233, 19.146], [-11.706, -2.482, 21.476], [-13.698, -0.49, 21.476], [-14.943, -2.98, 21.476], [-16.188, -5.47, 21.476], [-15.69, 1.501, 21.476], [-16.935, -0.988, 21.476], [-18.179, -3.478, 21.476], [-19.424, -5.968, 21.476], [-18.926, 1.003, 21.476], [-20.171, -1.486, 21.476], [-21.416, -3.976, 21.476], [-23.408, -1.984, 21.476]]}, "notes_on_the_results": {"warnings": ["The first layer's atoms have moved sideways against one another by 0.7 Å in rms, so that layer has turned or rearranged under the rest of the film, and the results are for that structure. In PET-MAD this placing takes 2.09 J/m² to part, against a median of 2.00 for all 16."]}, "run_times": ["search of a film's placings with PET-MAD (128 atoms): 111 s on 16 vCPUs (AMD EPYC).", "r²SCAN+rVV10 relaxation of a slab, 6 runs (48 to 128 atoms): 48 to 739 s each on 16 vCPUs (AMD EPYC, Intel Xeon)."]}